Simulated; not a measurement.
{"formula": "Ti2CrPt", "space_group": "P4/mmm", "property": "surface energy and work function", "of": {"face": "(0 0 1)", "termination": "half a plane of Pt, with Ti at 1.62 Å beneath it as cut"}, "method": {"name": "r²SCAN on a slab", "program": "dft", "known_error": "In our r²SCAN tests on four faces of Fe and Ni, work functions were 0.25 to 1.0 eV too low, and Fe's mean surface energy matched measurement; other magnets' are untested."}, "notes": ["The slab was started in the crystal's magnetic order, and no other was tried at the face.", "The surface stress is rough: in our test on one face of a metal, it went from 0.8 to 1.9 N/m with the mesh and the thickness.", "The moments are sizes, for each element's outermost atoms, however deep those lie. Each is within a sphere whose radius is about 0.4 of its atom's shortest bond, so a change in that bond at the face changes the value by that alone.", "The cut leaves half of one plane on each side, and a face that ends in a whole plane can have very different values.", "The cut breaks 41.6 Ti–Pt (2.73 Å), 10.4 Cr–Pt (3.06 Å), 10.4 Pt–Pt (3.10 Å) and 10.4 Ti–Ti (3.23 Å) bonds per nm², for the two new faces together.", "The slab is bare and stoichiometric. A learned potential (PET-OMat) chose its cut and starting positions, from which r²SCAN relaxed it. A reconstruction may have been missed, and no other thickness was tried.", "The values leave out spin–orbit coupling.", "The remaining notes are on the crystal's structure and ground state.", "r²SCAN puts the magnetic metals Cr, Fe and Co too low in energy beside many of their compounds, so one that has been made can seem unstable, most of all where that element is among its competing phases.", "r²SCAN can give a metal moments that are too large, or that the real one lacks, and can choose the wrong order."], "caution": "Some of these results are doubtful; see the notes after them.", "values": {"surface_energy_J_per_m2": 2.22, "work_function_eV": 4.17, "tensile_surface_stress_averaged_over_directions_N_per_m": 2.7, "outer_atoms_move_out_from_slab_middle_A": {"Pt": -0.21}, "moment_within_spheres_of_topmost_atoms_μB": {"Ti": 0.44, "Cr": 1.33}, "their_moment_within_spheres_in_the_crystal_μB": {"Ti": 0.35, "Cr": 1.22}}, "structure": {"cell": {"a": 3.102, "c": 6.115}, "sites": [["Ti", "2g", 0, 0, 0.2355], ["Cr", "1c", 0.5, 0.5, 0], ["Pt", "1d", 0.5, 0.5, 0.5]], "relaxed_in": "r²SCAN", "starting_structure": "a calculated one from the Alexandria database", "slab": {"atoms": 24, "thickness_A": 18.3, "surface_cell": {"a": 3.1, "b": 6.2, "gamma": 90.0}}}, "ground_state": {"method": "r²SCAN", "program": "dft", "energy_above_hull_meV_per_atom": 71, "magnetic_order": "ferromagnetic"}, "notes_on_the_results": {"notes": ["The final run, on a finer mesh than the relaxation's, leaves forces of up to 0.12 eV/Å, so the moves are rough.", "Another cut of this face gives 2.25 J/m², as the mean of its two sides."]}, "run_times": {"this_property": ["The learned potential PET-OMat, first guess at the structure, which DFT may not use (4 atoms): 8 s on 4 vCPUs (Intel Xeon).", "The learned potential PET-OMat, screening and relaxations of candidate slabs, 3 runs (at most 96 atoms): from 24 s (1 face) to 1.7 min (14 faces) on 16 vCPUs, summing to 2.6 min.", "r²SCAN relaxation in a fixed cell, 6 runs (spin-polarised, cell with vacuum): from 17 s (12 atoms, 144 k-points, 5 steps) to 1.7 min (32 atoms, 36 k-points, 6 steps) on 16 vCPUs (AMD EPYC), summing to 6.1 min.", "r²SCAN single point, 9 runs (spin-polarised): from 19 s (8 atoms, 1,890 k-points) to 97 s (32 atoms, 72 k-points, cell with vacuum) on 16 vCPUs, summing to 7.7 min.", "r²SCAN single point, 3 runs (4 atoms, spin-polarised): from 26 s (3,402 k-points) to 50 s (3,456 k-points) on 4 vCPUs, summing to 2.1 min.", "Together these used 4.5 vCPU-hours.", "These runs were for 6 cuts of its faces together."]}}